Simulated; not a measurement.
{"formula": "CsNO3", "space_group": "P3_1", "property": "lattice thermal conductivity", "of": {"temperature_K": 300}, "method": {"name": "the phonons' Boltzmann equation with three-phonon, four-phonon and isotope scattering, and wave-like tunnelling between branches, on forces from r²SCAN", "program": "The DFT code, phono3py 4.13 and FourPhonon 1.3, with our own scripts for the force constants", "known_error": "In our tests near 300 K, some in PBEsol, crystals that were too anharmonic for this method or had imaginary modes came out at 0.3 to 4 times the measured value."}, "notes": ["The crystal is taken as perfectly ordered, and any mixing of its elements on one kind of site, as in a solid solution, would usually lower the conductivity, and greatly if their masses differ widely.", "An element's sites are numbered in the order in which the structure lists them.", "Wavevectors q are in the reciprocal axes of the conventional cell.", "The remaining notes are on the crystal's structure and ground state.", "The gap in r²SCAN is typically 20 to 30% too narrow, by our tests."], "caution": "Some of these results are doubtful; see the notes after them.", "structure": {"cell": {"a": 10.881, "c": 7.709}, "sites": [["Cs", "3a", 0.0988, 0.2208, 0], ["Cs", "3a", 0.1099, 0.5548, 0.3496], ["Cs", "3a", 0.4455, 0.2296, 0.3709], ["N", "3a", 0.0963, 0.8981, 0.1346], ["N", "3a", 0.1358, 0.5978, 0.8249], ["N", "3a", 0.4673, 0.2269, 0.9029], ["O", "3a", 0.0132, 0.2347, 0.4285], ["O", "3a", 0.0687, 0.8173, 0.2617], ["O", "3a", 0.0761, 0.4678, 0.7979], ["O", "3a", 0.1018, 0.6475, 0.9511], ["O", "3a", 0.1099, 0.1059, 0.3773], ["O", "3a", 0.2326, 0.6825, 0.7237], ["O", "3a", 0.4221, 0.3088, 0.9417], ["O", "3a", 0.4228, 0.1488, 0.7724], ["O", "3a", 0.5601, 0.2232, -0.0025]], "relaxed_in": "r²SCAN", "starting_structure": "a calculated one from the Materials Project"}, "values": {"conductivity_W_per_m_K": null}, "ground_state": {"method": "r²SCAN", "program": "dft", "energy_above_hull_meV_per_atom": 0, "magnetic_order": "none"}, "notes_on_the_results": {"notes": ["The conductivity isn't settled, since at 300 K the calculated widths of its phonons are on average 83.3% of their frequencies, counting none as over 100%, and we trust this perturbation theory only up to 8%. Without four-phonon scattering, whose calculated rates are unsure once they are so high, the mean width would be 9.6%. The fitted force constants give no imaginary phonon.", "The solution itself came to 1.20 W/(m K), as a mean over directions. That and the figures below may be far off, and count as no values. In our tests, crystals that were too anharmonic mostly came out at 0.4 to 0.9 times their measured conductivities, but CuI at 4 times. The force constants were fitted to the forces in 92 randomly displaced supercells, with Born charges found by perturbation theory with r²SCAN.", "By direction, the solution came to 1.20 W/(m K) in the plane of a and b, and 1.21 along c.", "The heat capacity is 1.61 MJ/(m³ K). In displacements as large as classical thermal motion's, the cubic forces are 15% of the harmonic ones. The strongest bonds set that figure, which says little of a loosely held atom. Over all the modes, most of which carry little heat, the phonons' widths are on average 83.3% of their frequencies, and would be 9.6% without four-phonon scattering. Four-phonon collisions make 71% of the scattering of those that carry the heat.", "Half of the heat is carried by phonons below 18 cm⁻¹, and nine tenths below 31, in a spectrum that reaches 1442 and whose widest gap runs from 166 to 708. Half is carried by free paths of over 2.6 nm, in modes that hold 0.21% of the heat capacity. Half is carried by phonons that are faster than 1.6 km/s, and half by those that live longer than 1.4 ps. These medians follow whichever modes still carry the heat, so more scattering can raise them.", "By frequency, 33% of the heat is carried below 15 cm⁻¹, and from there, in steps of 5 cm⁻¹, the shares are 22, 21, 14 and 7%, with 3% above 35. By branch, counted from the lowest at each wavevector, the first 6 carry 35, 42, 20, 1, 0 and 0%, and the other 129 together 3%.", "These are the 8 modes with the largest shares of the heat on this mesh of 125 wavevectors, each with its number of equivalent wavevectors, its frequency, speed and lifetime, and their joint share: branch 1 at q = (1/5, 0, 0), ×6, 11 cm⁻¹, 1.6 km/s, 5.6 ps, 16.7%; branch 2 at q = (1/5, 0, 0), ×6, 13 cm⁻¹, 1.7 km/s, 3.5 ps, 12.3%; branch 3 at q = (1/5, 0, 0), ×6, 21 cm⁻¹, 2.9 km/s, 0.86 ps, 8.7%; branch 2 at q = (0, 0, 1/5), ×2, 15 cm⁻¹, 1.7 km/s, 4.7 ps, 7.6%; branch 2 at q = (1/5, 0, 1/5), ×6, 19 cm⁻¹, 1.6 km/s, 1.8 ps, 5.9%; branch 3 at q = (0, 0, 1/5), ×2, 25 cm⁻¹, 2.7 km/s, 1.2 ps, 5.1%; branch 2 at q = (0, 1/5, 1/5), ×6, 18 cm⁻¹, 1.6 km/s, 1.4 ps, 4.5%; branch 2 at q = (1/5, 1/5, 0), ×6, 20 cm⁻¹, 1.5 km/s, 1.7 ps, 3.9%. The modes nearest Γ also stand for the longer waves that the mesh misses, so their shares, and those of the lowest frequencies, depend on the mesh. The four-phonon rates are sampled at random, so the lifetime and share of a mode that is scattered mostly that way can be far off.", "It would be 12% higher without four-phonon scattering, the same with one isotope of each element, and the same by relaxation times. Tunnelling between modes gives 97% of it, or 1.2 W/(m K), which is left out of the shares of the heat above. In grains of 100 nm, whose walls scatter every phonon, it is 1.20 W/(m K), or 100% as much. That includes 1.2 W/(m K) of tunnelling, which was calculated again with the walls' scattering added to the modes' widths. Of the heat in those grains, tunnelling aside, half is carried below 19 cm⁻¹ and nine tenths below 31, and the lowest three branches carry 96%. Tunnelling isn't calculated again for the mean values without four-phonon scattering and with one isotope of each element, but is held at 1.2 W/(m K).", "By the fitted force constants, the lowest optical mode at Γ is 35 cm⁻¹, moving the atoms mostly perpendicular to c, with 84% of its kinetic energy on Cs (45% on Cs1 and 23% on Cs3) and 14% on O; and the lowest mode of the waves that double the cell, at M, is 25 cm⁻¹, with 71% of its kinetic energy on Cs (40% on Cs3 and 18% on Cs2) and 23% on O. Under 40 cm⁻¹ the fit can be off by tens of cm⁻¹, and can hide a weak instability. A mode can be low because its atoms are heavy, so these shares needn't show which atom is held most loosely.", "At 300 K its phonons are strongly damped. Heat then also shifts their frequencies, which is left out, and can change the value by a third or more. The widths and the four-phonon share may be too high, and the conductivity too low, since the crystal has stiff bonds, with phonons up to 1442 cm⁻¹, and where such bonds swing, as in a molecular ion, this method can overstate four-phonon scattering.", "A separate calculation of its harmonic spectrum, by frozen waves, found no imaginary mode at its own wavevectors."]}, "run_times": {"this_property": ["Drawing of randomly displaced supercells: 8 s on 4 vCPUs (AMD EPYC).", "r²SCAN single point, 96 runs: from 8 s (135 atoms, 2 k-points) to 76 s (225 atoms, 4 k-points) on 16 vCPUs, summing to 40 min.", "r²SCAN DFPT permittivity and Born charges with their ground state (45 atoms, 12 k-points, further k-points of its own for the field's response): 26 s on 16 vCPUs (AMD EPYC).", "phono3py and FourPhonon, phonon Boltzmann transport with three-phonon scattering and randomly sampled four-phonon processes, after a fit of force constants to given forces (45 atoms, 125 three-phonon q-points): 25 min on 32 vCPUs (AMD EPYC).", "Together these used 24 vCPU-hours."]}}